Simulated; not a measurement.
{"material": "amorphous Sn₆₆Mg₂₅Si₉ oxide", "nominal_atomic_percent": {"Mg": 9.09, "O": 63.64, "Si": 3.27, "Sn": 24.0}, "how_its_cells_were_made": "The learned potential PET-MAD-S 1.6 cooled 6 melts of about 100 atoms (starting temperature 3400 to 3500 K) at 74 to 78 K/ps, with its pressure corrected to DFT's, to 45% of their starting temperature, and then to 300 K in a few ps. VASP, in r²SCAN+rVV10 without spin, then relaxed each glass's atoms and volume at 0 K. Springs kept the hot anions from pairing. So fast a quench leaves more disorder than a real glass has, and the composition may really crystallise or unmix.", "cell": "Number 1 of 6. One cell's values scatter about the glass's.", "atoms_in_the_cell": {"Mg": 9, "O": 63, "Si": 3, "Sn": 24}, "structure": {"method": "A learned potential's quench, last relaxed in r²SCAN+rVV10 by our DFT code.", "cubic_cell_side_angstrom": 10.715, "positions_angstrom": {"Mg": [[1.74, 4.01, 1.57], [7.62, 9.45, 8.07], [2.41, 8.9, 10.06], [3.12, 1.7, 2.92], [3.84, 9.1, 4.98], [6.72, 6.36, 5.7], [10.6, 8.35, 10.56], [7.6, 1.61, 7.97], [1.36, 8.31, 7.09]], "O": [[4.86, 3.62, 9.68], [8.79, 1.42, 4.25], [0.67, 4.34, 5.34], [1.32, 2.48, 2.64], [6.25, 0.1, 8.95], [7.55, 2.45, 9.79], [10.24, 1.97, 10.03], [3.26, 10.58, 9.61], [6.15, 1.81, 4.46], [2.58, 2.24, 10.35], [4.68, 6.01, 2.25], [5.09, 5.95, 8.0], [5.0, 7.38, 5.21], [1.84, 4.38, 8.45], [4.78, 1.06, 0.68], [5.41, 4.8, 5.2], [8.22, 9.39, 4.01], [0.47, 1.38, 5.1], [6.76, 8.28, 1.51], [3.9, 7.94, 0.27], [10.23, 5.0, 8.3], [5.92, 5.82, 10.6], [6.92, 7.97, 9.37], [5.41, 9.59, 3.61], [6.36, 2.95, 7.33], [7.15, 6.72, 3.81], [2.35, 6.84, 5.93], [9.36, 2.53, 7.08], [3.3, 8.19, 3.1], [1.69, 5.65, 2.86], [9.57, 6.39, 4.06], [7.7, 0.19, 6.43], [2.56, 10.58, 4.08], [9.16, 2.62, 1.88], [2.5, 0.22, 1.46], [0.08, 4.59, 0.39], [10.55, 7.04, 6.42], [3.64, 3.98, 6.86], [0.65, 8.21, 4.1], [10.43, 10.42, 2.49], [7.18, 0.59, 2.13], [10.45, 9.68, 6.26], [3.98, 8.41, 8.28], [3.5, 2.16, 4.81], [9.11, 0.17, 8.37], [2.63, 9.9, 6.73], [0.37, 10.1, 9.99], [9.38, 7.26, 9.53], [7.57, 5.38, 7.19], [8.55, 10.66, 0.1], [1.54, 2.02, 7.44], [8.05, 7.96, 6.56], [8.02, 4.24, 3.97], [1.43, 8.24, 1.12], [2.61, 5.41, 0.24], [9.3, 8.07, 1.23], [3.62, 3.4, 1.99], [8.09, 4.96, 9.83], [4.08, 1.51, 7.38], [8.3, 5.53, 1.68], [5.24, 10.05, 6.16], [6.51, 3.13, 1.43], [1.29, 7.53, 9.1]], "Si": [[3.25, 0.86, 0.17], [8.29, 5.67, 3.29], [9.87, 0.41, 9.81]], "Sn": [[6.62, 10.56, 4.8], [8.41, 9.66, 1.96], [1.0, 5.63, 9.67], [9.06, 6.51, 7.73], [2.3, 0.96, 5.85], [5.05, 7.32, 9.52], [4.94, 4.32, 0.97], [0.35, 3.61, 7.11], [9.54, 8.31, 5.1], [5.04, 2.92, 5.82], [7.47, 2.54, 3.08], [4.04, 5.87, 6.23], [2.86, 6.82, 1.68], [9.14, 3.49, 0.05], [4.43, 10.33, 7.96], [3.19, 2.93, 8.58], [10.46, 1.62, 3.16], [1.6, 9.48, 2.71], [6.47, 4.45, 8.67], [5.52, 7.67, 3.06], [0.89, 6.16, 4.6], [7.85, 6.91, 0.25], [6.64, 1.03, 0.15], [9.63, 0.76, 6.24]]}}, "density": {"method": "The volume that VASP's r²SCAN+rVV10 gave after the learned potential's quench.", "known_error": "It was 4% from the measured density (root mean square) in 45 oxide glasses and dense films.", "g_per_cm3": 5.62}, "thermal_conductivity": {"method": "Calculated by the harmonic theory of Allen and Feldman, in r²SCAN+rVV10 without spin, by our plane-wave PAW DFT code. That relaxed the cell's atoms again at its volume, to 0.003 eV/Å, and found its force constants by perturbation theory, at 500 eV and Γ. They were interpolated to 4×4×4 wavevectors, with the long-ranged forces of the Born charges. A mode's diffusivity sums its couplings to the others by the heat flux, and we gave that sum's delta function a Gaussian's standard deviation of 1.2 meV, which is four spacings of the lower half of the modes. The modes have Bose–Einstein statistics, and the structure is frozen at every temperature. Anharmonicity, the long free paths of sound waves, any electrons' heat and a film's interfaces are left out.", "known_error": "It usually reads low, and it failed its check on films. For about 55 bulk oxide glasses at room temperature, it gave a median 0.8 of the measured value, and 0.65 to 1.1 for eight in ten. About a quarter of those were measured as diffusivities, which we multiplied by our own heat capacities. For 19 oxide and nitride films the median was 0.8 too, but that range was 0.5 to 1.6, and it predicted the changes between one laboratory's films no better than assuming none. In–Zn and In–Ga–Zn oxides read 0.45 to 0.75, and no oxide of Hf or Zr could be checked. Other temperatures are nearly unchecked, and the cold values can be much lower still, as Si₃N₄'s was at 100 K.", "at_300_k_w_per_m_k": 0.802, "along_x_y_and_z_at_300_k_w_per_m_k": [0.82, 0.779, 0.807], "by_temperature_w_per_m_k": {"100 K": 0.426, "150 K": 0.576, "200 K": 0.68, "250 K": 0.752, "300 K": 0.802, "400 K": 0.865, "500 K": 0.899, "600 K": 0.92}}, "dielectric_response": {"method": "Perturbation theory in r²SCAN+rVV10 by our DFT code, on a shifted 2×2×2 mesh, with the ions' part from the harmonic modes at Γ. One soft mode can dominate that part in a cell.", "known_error": "These weren't themselves checked against measurements. In 356 oxide cells both constants were a median 2% above those of a method in VASP, whose static constant erred by about 25% against measured oxides. That one was 1.6 to 1.8 times too high for five of nine films with much La or Zr, and only 0.4 to 0.6 of the four highest measured constants, those of Nb₂O₅, SrTa₂O₆, LaLuO₃ and a bismuth borate.", "electronic_dielectric_constant": 3.79, "static_dielectric_constant": 13.1, "mean_born_charges_e": {"Mg": 2.18, "O": -2.0, "Si": 3.35, "Sn": 4.01}}, "run_times": ["r²SCAN+rVV10 relaxation, perturbation theory with a field and Allen–Feldman sums in our DFT code (99 atoms): 597 s on 16 vCPUs (AMD EPYC)."]}